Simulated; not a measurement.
{"formula": "TaNi3Zn2", "space_group": "P4/mmm", "property": "relaxed structure and formation energy", "method": {"name": "r²SCAN", "program": "dft", "known_error": "On alloys and other crystals with few anions or none in our tests, it missed measured formation enthalpies by 0.05 eV per atom and volumes by 1.5% on average. Its competing phases and elements may have used any of our builds. Put on one zero, their energies agreed within 0.13 meV per atom in nine of ten, but about one magnetic run in fifty ended in another state."}, "notes": ["A learned potential took the relaxation's first steps, and DFT finished it. No distortion of lower symmetry was looked for, except any that an order of spins or orbitals brings, so the crystal may be unstable against one.", "The values with spin–orbit coupling rest on a further run, with no atom moved. All the others leave it out.", "The hull is built from a list of measured and predicted phases of these elements, in the same method. Most of those were relaxed by a learned potential and then loosely by DFT, which in a few left the potential's cell as it was.", "In our tests the cohesive energies of 22 transition metals missed by 0.4 eV per atom on average, and a compound carries its elements' errors in proportion.", "The states at the Fermi level are averaged over about 0.1 eV.", "A label such as Ni1 counts that element's sites, in the structure's order.", "The formation energy is relative to bcc Ta, ferromagnetic fcc Ni and hcp Zn.", "Our list of phases has no other structure of this formula, so none was compared."], "structure": {"cell": {"a": 2.758, "c": 9.768}, "sites": [["Ta", "1a", 0, 0, 0], ["Ni", "1d", 0.5, 0.5, 0.5], ["Ni", "2h", 0.5, 0.5, 0.1873], ["Zn", "2g", 0, 0, 0.3439]], "relaxed_in": "r²SCAN", "before_relaxation": {"source": "a calculated one from the Alexandria database", "space_group": "P4/mmm", "cell": {"a": 2.778, "c": 10.016}, "sites": [["Ta", "1a", 0, 0, 0], ["Ni", "1d", 0.5, 0.5, 0.5], ["Ni", "2h", 0.5, 0.5, 0.1837], ["Zn", "2g", 0, 0, 0.342]]}}, "values": {"formation_energy_eV_per_atom": -0.234, "energy_above_hull_meV_per_atom": 42, "cohesive_energy_eV_per_atom": 4.38, "band_gap_eV": 0.0, "states_at_fermi_level_per_eV_per_atom": 0.51, "unenhanced_sommerfeld_coefficient_mJ_per_K2_per_mol_of_atoms": 1.21, "density_g_per_cm3": 10.9, "volume_Å3_per_atom": 12.38, "magnetic_order": "none", "formation_energy_with_spin_orbit_eV_per_atom": -0.234, "band_gap_with_spin_orbit_eV": 0.0, "states_at_fermi_level_with_spin_orbit_per_eV_per_atom": 0.52, "dimensions_of_bonding": 3, "is_polar": false, "nearest_neighbours_Å": {"Ni–Zn": 2.48, "Ta–Ni": 2.67}, "neighbours": {"Ta": "8 Ni at 2.67 Å and 4 Ta at 2.76 Å [cuboctahedron]", "Ni1": "8 Zn at 2.48 Å and 4 Ni at 2.76 Å", "Ni2": "4 Zn at 2.48 Å, 4 Ta at 2.67 Å and 4 Ni at 2.76 Å", "Zn": "8 Ni at 2.48 Å and 4 Zn at 2.76 Å"}, "shortest_distances_of_other_pairs_Å": {"Ta–Zn": 3.36}, "lowest_mixture_of_other_formulas": [{"formula": "TaNi5Zn2", "space_group": "I4/mmm", "share_of_atoms": 0.8, "formation_energy_eV_per_atom": -0.304, "structure_is_from": "Alexandria"}, {"formula": "TaZn2", "space_group": "P6_3/mmc", "share_of_atoms": 0.2, "formation_energy_eV_per_atom": -0.16, "structure_is_from": "the Materials Project"}], "energy_above_that_mixture_meV_per_atom": 42}, "notes_on_the_results": {"notes": ["No lower state came from starting with parallel or opposed spins. The first, coarse run had moments, which died in the relaxation."]}, "run_times": {"relaxation_and_ground_state": ["The learned potential PET-OMat, first guess at the structure, which DFT may not use (6 atoms): 9 s on 4 vCPUs (AMD EPYC).", "r²SCAN single point, 14 runs: from 6 s (6 atoms, 128 k-points, spin-polarised) to 26 s (12 atoms, 256 k-points, spin-polarised, light settings) on 4 vCPUs (AMD EPYC), summing to 2.8 min.", "r²SCAN relaxation, 2 runs (6 atoms, 484 k-points, spin-polarised): 11 s (7 steps) and 12 s (6 steps) on 16 vCPUs (AMD EPYC).", "r²SCAN single point with band energies (6 atoms, 588 k-points, bands at 275 k-points): 12 s on 4 vCPUs (AMD EPYC).", "r²SCAN single point with density of states (6 atoms, 363 k-points, 2,904-point k-mesh for the density of states): 11 s on 4 vCPUs (AMD EPYC).", "r²SCAN+SOC single point with density of states (6 atoms, 363 k-points, 2,904-point k-mesh for the density of states): 16 s on 16 vCPUs (AMD EPYC).", "Together these used 24 vCPU-minutes."]}}